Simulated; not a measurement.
{"formula": "AuInAs2", "space_group": "C2/m", "property": "relaxed structure and formation energy", "method": {"name": "r²SCAN", "program": "dft", "known_error": "On compounds other than oxides and halides in our tests, it missed measured formation enthalpies by 0.06 eV per atom and volumes by 1.6% on average. Its competing phases and elements may have used any of our builds. Put on one zero, their energies agreed within 0.13 meV per atom in nine of ten, but about one magnetic run in fifty ended in another state."}, "notes": ["A learned potential took the relaxation's first steps, and DFT finished it. No distortion of lower symmetry was looked for, except any that an order of spins or orbitals brings, so the crystal may be unstable against one.", "The values with spin–orbit coupling rest on a further run, with no atom moved. All the others leave it out.", "The hull is built from a list of measured and predicted phases of these elements, in the same method. Most of those were relaxed by a learned potential and then loosely by DFT, which in a few left the potential's cell as it was.", "In our tests the cohesive energies of 22 transition metals missed by 0.4 eV per atom on average, and a compound carries its elements' errors in proportion.", "The states at the Fermi level are averaged over about 0.1 eV.", "Our list of phases has no other structure of this formula, so none was compared."], "structure": {"cell": {"a": 11.551, "b": 3.681, "c": 4.403, "beta": 107.13}, "sites": [["Au", "2a", 0, 0, 0], ["In", "2d", 0, 0.5, 0.5], ["As", "4i", 0.2298, 0, 0.1655]], "relaxed_in": "r²SCAN", "before_relaxation": {"source": "a calculated one from the Alexandria database", "space_group": "C2/m", "cell": {"a": 11.657, "b": 3.779, "c": 4.362, "beta": 106.78}, "sites": [["Au", "2a", 0, 0, 0], ["In", "2d", 0, 0.5, 0.5], ["As", "4i", 0.2303, 0, 0.1704]]}}, "values": {"formation_energy_eV_per_atom": -0.161, "energy_above_hull_meV_per_atom": 54, "cohesive_energy_eV_per_atom": 3.05, "band_gap_eV": 0.0, "states_at_fermi_level_per_eV_per_atom": 0.22, "unenhanced_sommerfeld_coefficient_mJ_per_K2_per_mol_of_atoms": 0.53, "density_g_per_cm3": 8.57, "volume_Å3_per_atom": 22.36, "magnetic_order": "none", "formation_energy_with_spin_orbit_eV_per_atom": -0.169, "band_gap_with_spin_orbit_eV": 0.0, "states_at_fermi_level_with_spin_orbit_per_eV_per_atom": 0.22, "dimensions_of_bonding": 3, "is_polar": false, "nearest_neighbours_Å": {"As–As": 2.48, "Au–As": 2.54, "Au–In": 2.87}, "neighbours": {"Au": "2 As at 2.54 Å (180° apart) and 4 In at 2.87 Å", "In": "4 Au at 2.87 Å and 2 As at 3.03 Å", "As": "2 As at 2.48 Å, 1 Au at 2.54 Å and 1 In at 3.03 Å"}, "shortest_distances_of_other_pairs_Å": {"Au–Au": 3.68, "In–In": 3.68}, "lowest_mixture_of_other_formulas": [{"formula": "InAs", "space_group": "F-43m", "share_of_atoms": 0.5, "formation_energy_eV_per_atom": -0.39, "structure_is_from": "the Materials Project"}, {"formula": "Au2As3", "space_group": "C2/m", "share_of_atoms": 0.417, "formation_energy_eV_per_atom": -0.048, "structure_is_by_analogy": true}, {"formula": "Au", "share_of_atoms": 0.083}], "energy_above_that_mixture_meV_per_atom": 54}, "notes_on_the_results": {"notes": ["The formation energy is relative to fcc Au, tetragonal In and black As (not its usual form).", "The relaxed crystal is itself among the listed phases, one from Alexandria.", "No moments survive from a start with parallel spins."]}, "run_times": {"relaxation_and_ground_state": ["The learned potential PET-MAD, first guess at the structure, which DFT may not use (4 atoms): 14 s on 4 vCPUs (AMD EPYC).", "r²SCAN single point, 3 runs (4 atoms): from 7 s (120 k-points, spin-polarised) to 12 s (360 k-points, spin-polarised, light settings) on 4 vCPUs (AMD EPYC), summing to 27 s.", "r²SCAN relaxation (4 atoms, 420 k-points, 6 steps): 19 s on 4 vCPUs (AMD EPYC).", "r²SCAN relaxation (4 atoms, 2,700 k-points, 7 steps): 32 s on 16 vCPUs (AMD EPYC).", "r²SCAN single point with band energies (4 atoms, 540 k-points, bands at 727 k-points): 9 s on 16 vCPUs (AMD EPYC).", "r²SCAN single point with density of states (4 atoms, 1,911 k-points): 16 s on 16 vCPUs (AMD EPYC).", "r²SCAN+SOC single point with density of states (4 atoms, 1,911 k-points): 46 s on 16 vCPUs (AMD EPYC).", "Together these used 31 vCPU-minutes."]}}